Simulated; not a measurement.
{"formula": "Ba2AuZnN", "space_group": "P2_1/m", "property": "relaxed structure and formation energy", "method": {"name": "r²SCAN+rVV10", "program": "dft"}, "notes": ["A learned potential took the relaxation's first steps, and DFT finished it. No distortion of lower symmetry was looked for, except any that an order of spins or orbitals brings, so the crystal may be unstable against one.", "The values with spin–orbit coupling rest on a further run, with no atom moved. All the others leave it out.", "The hull is built from a list of measured and predicted phases of these elements, in the same method. Most of those were relaxed by a learned potential and then loosely by DFT, which in a few left the potential's cell as it was.", "In our tests the cohesive energies of 22 transition metals missed by 0.4 eV per atom on average, and a compound carries its elements' errors in proportion.", "The states at the Fermi level are averaged over about 0.1 eV.", "A label such as Ba1 counts that element's sites, in the structure's order.", "The formation energy is relative to bcc Ba, fcc Au, hcp Zn and N₂ molecules.", "Our list of phases has no other structure of this formula, so none was compared."], "values": {"formation_energy_eV_per_atom": -0.598, "energy_above_hull_meV_per_atom": 53, "cohesive_energy_eV_per_atom": 3.55, "band_gap_eV": 0.0, "states_at_fermi_level_per_eV_per_atom": 0.58, "unenhanced_sommerfeld_coefficient_mJ_per_K2_per_mol_of_atoms": 1.37, "density_g_per_cm3": 7.07, "volume_Å3_per_atom": 25.88, "magnetic_order": "none", "formation_energy_with_spin_orbit_eV_per_atom": -0.601, "band_gap_with_spin_orbit_eV": 0.0, "states_at_fermi_level_with_spin_orbit_per_eV_per_atom": 0.56, "dimensions_of_bonding": 3, "is_polar": false, "nearest_neighbours_Å": {"Zn–N": 1.92, "Au–Zn": 2.54, "Ba–N": 2.59}, "neighbours": {"Ba1": "2 N at 2.84 Å (101° apart), 3 Zn (2 at 3.32 and 1 at 3.39 Å) and 4 Au (1 at 3.44, 2 at 3.48 and 1 at 3.66 Å)", "Ba2": "3 N (1 at 2.59 and 2 at 2.92 Å), 3 Zn (2 at 3.46 and 1 at 3.63 Å) and 3 Au (1 at 3.53 and 2 at 3.65 Å)", "Au": "2 Zn at 2.54 Å (119° apart) and 7 Ba at 3.44 to 3.66 Å", "Zn": "1 N at 1.92 Å, 2 Au at 2.54 Å and 6 Ba at 3.32 to 3.63 Å", "N": "1 Zn at 1.92 Å and 5 Ba (1 at 2.59, 2 at 2.84 and 2 at 2.92 Å) [NZnBa₅ octahedron, uneven bonds, angles 81 to 101°]"}, "shortest_distances_of_other_pairs_Å": {"Ba–Ba": 3.74}, "lowest_mixture_of_other_formulas": [{"formula": "Ba2ZnN2", "space_group": "I4/mmm", "share_of_atoms": 0.5, "formation_energy_eV_per_atom": -0.662, "structure_is_from": "the Materials Project"}, {"formula": "BaAu", "space_group": "Pnma", "share_of_atoms": 0.3, "formation_energy_eV_per_atom": -0.756, "structure_is_from": "the Materials Project"}, {"formula": "BaZn5", "space_group": "Cmcm", "share_of_atoms": 0.1, "formation_energy_eV_per_atom": -0.259, "structure_is_from": "the Materials Project"}, {"formula": "Ba2Au3Zn", "space_group": "Fmmm", "share_of_atoms": 0.1, "formation_energy_eV_per_atom": -0.674, "structure_is_from": "OQMD"}], "energy_above_that_mixture_meV_per_atom": 53}, "structure": {"cell": {"a": 7.015, "b": 4.376, "c": 8.93, "beta": 109.28}, "sites": [["Ba", "2e", 0.1636, 0.25, 0.3722], ["Ba", "2e", 0.2161, 0.25, 0.969], ["Au", "2e", 0.6529, 0.25, 0.3094], ["Zn", "2e", 0.5418, 0.25, 0.7268], ["N", "2e", 0.8294, 0.25, 0.8283]], "relaxed_in": "r²SCAN+rVV10", "before_relaxation": {"source": "a calculated one from the Alexandria database", "space_group": "P2_1/m", "cell": {"a": 7.216, "b": 4.43, "c": 9.203, "beta": 109.29}, "sites": [["Ba", "2e", 0.1803, 0.25, 0.3778], ["Ba", "2e", 0.209, 0.25, 0.9649], ["Au", "2e", 0.6614, 0.25, 0.3049], ["Zn", "2e", 0.5412, 0.25, 0.7418], ["N", "2e", 0.826, 0.25, 0.8291]]}}, "notes_on_the_results": {"notes": ["Through its 2 N, Ba1 shares an edge with 1 Ba, and corners with 6 Ba (Ba–N–Ba 94 to 175°). Through its 3 N, Ba2 shares edges with 3 Ba, and corners with 6 Ba (Ba–N–Ba 94 to 175°). That count leaves out Au and Zn.", "No lower state came from starting with parallel spins. The first, coarse run had moments, which died in the relaxation."], "on_the_method": {"known_error": "On compounds with a large volume per atom in our tests, it missed measured formation enthalpies by 0.06 eV per atom and volumes by 1.7% on average. Its competing phases and elements may have used any of our builds. Put on one zero, their energies agreed within 0.13 meV per atom in nine of ten, but about one magnetic run in fifty ended in another state."}}, "run_times": {"relaxation_and_ground_state": ["The learned potential PET-MAD, first guess at the structure, which DFT may not use (10 atoms): 14 s on 4 vCPUs (AMD EPYC).", "r²SCAN+rVV10 single point, 2 runs (10 atoms): 14 s (120 k-points, light settings) and 17 s (36 k-points, spin-polarised) on 4 vCPUs (AMD EPYC).", "r²SCAN+rVV10 single point, 3 runs (10 atoms): from 9 s (120 k-points, spin-polarised, light settings) to 13 s (336 k-points) on 16 vCPUs (AMD EPYC), summing to 32 s.", "r²SCAN+rVV10 relaxation, 2 runs (10 atoms, 144 k-points, spin-polarised, 7 steps): 27 to 31 s each on 16 vCPUs (AMD EPYC).", "r²SCAN+rVV10 single point with band energies (10 atoms, 180 k-points, bands at 255 k-points): 17 s on 16 vCPUs (AMD EPYC).", "r²SCAN+rVV10 single point with density of states (10 atoms, 72 k-points, 576-point k-mesh for the density of states): 11 s on 16 vCPUs (AMD EPYC).", "r²SCAN+rVV10+SOC single point with density of states (10 atoms, 72 k-points, 576-point k-mesh for the density of states): 37 s on 16 vCPUs (AMD EPYC).", "Together these used 44 vCPU-minutes."]}}